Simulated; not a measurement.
{"material": "amorphous SiO₂/largely crystalline HfO₂ with an oxide layer of 75% Ho and 25% Ba", "family": "dipole layers between amorphous silica and largely crystalline hafnia", "design": {"dopant": "Ba", "codopant": "Ho", "share": 75}, "added_cations_1e14_per_cm2": {"Ba": 1.81, "Ho": 5.44}, "method": "Learned potentials made this structure. NEP89 quenched the two films, and PET-MAD relaxed them, and then, with every mass set to 25 u, melted the middle of the stack at 5000 K, held it at 3200 K for 4.5 ps, cooled it to 1400 K in 9 ps and then to 100 K, and relaxed it. r²SCAN in our DFT code at 500 eV (PAW, Γ point, dipole correction) then relaxed it for up to 12 steps, towards 0.12 eV/Å. Atoms tagged 0 stayed where the potentials put them, and those tagged 2 moved as one body. The undoped stacks' and crystalline oxides' values were calculated beforehand in our DFT code, with the same PAW files. A threshold shift is the vacuum step of a blank, which is the same stack with a layer of HfO₂, less this stack's. The learned potential is poor for open 4f shells, so it melted Y in place of Ho, and only the DFT relaxation tells the two apart. There Ho is trivalent, with its 4f electrons held in the core, so their levels are left out of the gap.", "check_against_measurements": "This method missed its check: for six elements, differences between mean shifts were 0.32 V off, where 0.25 was allowed and predicting no change gives 0.44. That supports a large change's direction, and not its size. The other quantities are unchecked. No measured shift was compared for Ba. No measured shift was compared for Ho.", "limits": "There is no silicon channel, gate metal or fixed charge, and the layer was put at the interface by hand. The potentials have no explicit long-range electrostatics. PET-MAD's energies favour large dipoles more than r²SCAN's do, so it probably exaggerates differences between layers. The slab's free faces can set its gap. The melt's height is fixed by an assumed volume for each oxide, which the added thickness mostly repeats.", "note": "This is one small glass. Its step scatters from glass to glass by 0.6 to 1.2 V, depending on the layer, so only the mean of many is a prediction. A state's shares are as our DFT code divides it among the atoms, and another division would give other shares.", "caution": "Some of these results are doubtful; see the notes after them.", "zero_of_the_shifts": "The blank only adds HfO₂ to HfO₂, which should shift nothing, yet its vacuum step lies 0.26 ± 0.05 V from that of the stack with no layer, for an unknown cause. So the zero of these shifts is unsure by about that much, and those from the blank were mostly more negative than the measured ones.", "threshold_shift_of_all_cells_V": {"mean": -0.553, "standard_error": 0.078, "cells": 128, "mean_from_the_stack_with_no_layer": -0.289}, "r2SCAN": {"vacuum_step_hafnia_less_silica_eV": -2.009, "slab_gap_eV": 4.283, "highest_filled_state_shares": {"O": 0.94, "Si": 0.01, "Hf": 0.04, "Ho": 0.01, "Ba": 0.0}, "lowest_empty_state_shares": {"O": 0.42, "Si": 0.0, "Hf": 0.56, "Ho": 0.01, "Ba": 0.0}, "threshold_shift_V": 0.319, "largest_force_left_eV_per_angstrom": 0.099, "dopants": {"Ba": {"effective_coordination_number": 6.51, "oxygen_bond_angstrom": 2.818, "share_of_its_oxygens_on_Si": 0.62, "share_of_its_oxygens_on_Hf": 0.46}, "Ho": {"effective_coordination_number": 4.6, "oxygen_bond_angstrom": 2.202, "share_of_its_oxygens_on_Si": 0.58, "share_of_its_oxygens_on_Hf": 0.42}}, "Si_O_Si_bridges": 41, "oxygens_on_one_Si": 14, "O_O_bonds": 0}, "structure_from_the_learned_potentials": {"cell_angstrom": [10.5, 10.5, 29.0], "elements": "O O O O O O O O O Si O O Si Si O Si Si Si O O O O O O O Si O O O O O Si O O O O O O O O O O Si Si Si O Si O O O Si O O O Si Si O O Si Si Si O Si O Si Si O O Si O Si Si O Hf O O O O O O O Hf Hf O O O Hf Hf O Hf O O O Hf Hf O Hf O O O Hf O O O O O O Hf O O O O Hf O O Hf O Hf Hf O O O O Hf O Hf O O O O O Hf O Hf Hf O Hf Hf O Hf O Hf O O Ho O O O Ho O Ho O O Ba Ho O O Ho O Ba Ho O O", "tags": "1001000100101011101011011101100011011110001100100000001011101111101100002221211212211121211222111111121212112122211111221221121112222212212221221111111111111111111", "positions_angstrom": [[4.281, 0.687, 9.442], [7.977, 2.748, 6.722], [0.426, 9.484, 7.304], [1.551, 6.468, 13.153], [2.584, 2.646, 5.594], [4.185, 0.449, 6.056], [9.515, 9.741, 5.117], [2.008, 5.149, 9.897], [2.039, 4.202, 7.621], [7.746, 1.691, 7.917], [1.542, 7.753, 10.797], [6.371, 1.012, 7.461], [2.714, 1.07, 9.304], [0.568, 9.525, 5.678], [4.066, 1.574, 12.229], [5.262, 5.095, 9.582], [2.77, 3.896, 10.633], [9.56, 9.828, 8.092], [4.962, 3.267, 14.063], [1.297, 8.131, 5.18], [8.394, 6.074, 10.076], [6.406, 9.582, 10.367], [8.597, 4.931, 5.48], [8.06, 5.657, 12.755], [7.469, 2.16, 9.449], [5.332, 2.118, 12.957], [0.085, 3.268, 6.092], [10.45, 5.645, 11.456], [5.674, 6.154, 10.713], [8.351, 9.051, 7.336], [9.152, 0.88, 7.922], [5.559, 10.349, 6.713], [4.745, 4.503, 16.315], [9.88, 8.07, 12.322], [2.138, 6.81, 7.356], [3.893, 8.755, 10.264], [9.65, 9.378, 9.594], [4.745, 5.965, 14.033], [2.272, 2.43, 10.11], [9.245, 4.48, 8.064], [2.243, 1.184, 7.747], [7.773, 6.522, 7.431], [8.894, 5.249, 11.416], [1.576, 4.813, 13.446], [9.147, 3.828, 6.556], [1.614, 5.299, 5.298], [6.091, 9.722, 14.032], [8.038, 7.598, 5.095], [1.598, 0.23, 5.345], [6.657, 4.666, 8.691], [1.607, 3.85, 6.102], [4.051, 5.562, 8.614], [10.165, 6.702, 6.46], [6.602, 9.758, 5.574], [7.852, 2.337, 10.991], [1.216, 6.734, 6.021], [1.889, 10.452, 10.194], [2.663, 4.579, 14.656], [5.037, 9.698, 9.54], [2.69, 1.112, 6.177], [4.3, 4.61, 14.763], [8.055, 2.922, 15.216], [2.459, 9.081, 10.943], [6.616, 2.576, 12.063], [0.556, 7.088, 11.913], [8.066, 5.465, 8.612], [4.397, 3.93, 10.432], [8.612, 1.045, 11.603], [8.619, 6.443, 6.059], [5.19, 9.317, 7.945], [2.451, 5.576, 8.369], [8.099, 9.102, 5.725], [5.595, 3.963, 22.088], [4.125, 7.463, 23.475], [2.829, 2.216, 23.85], [3.933, 2.116, 19.176], [5.272, 9.213, 23.901], [0.972, 9.295, 16.408], [2.531, 0.887, 15.002], [8.124, 3.964, 21.898], [5.139, 8.725, 13.24], [6.711, 5.713, 22.379], [1.46, 2.216, 22.375], [1.687, 2.263, 20.34], [10.491, 2.256, 16.761], [10.039, 4.197, 19.332], [1.462, 9.215, 22.373], [8.386, 1.981, 16.966], [0.023, 2.213, 23.902], [2.926, 0.393, 19.77], [4.295, 5.676, 19.235], [2.83, 9.218, 23.848], [2.828, 5.719, 23.849], [4.125, 0.463, 23.478], [0.565, 2.459, 18.69], [6.929, 2.26, 20.326], [3.192, 4.012, 19.77], [5.925, 9.447, 15.637], [9.182, 8.394, 17.366], [1.916, 3.975, 18.226], [7.531, 8.347, 16.394], [2.875, 7.465, 21.891], [1.88, 5.685, 20.261], [5.27, 5.712, 23.901], [2.418, 9.503, 12.512], [8.079, 5.716, 23.854], [10.023, 7.075, 19.341], [7.728, 0.431, 19.712], [0.345, 3.966, 22.089], [7.636, 9.484, 13.564], [0.346, 7.465, 22.088], [0.023, 9.215, 23.901], [9.376, 7.464, 23.481], [1.879, 7.367, 18.147], [6.84, 9.206, 20.298], [8.12, 3.834, 19.76], [3.977, 9.269, 19.295], [0.578, 5.683, 18.333], [4.124, 3.962, 23.479], [8.125, 0.465, 21.896], [7.018, 0.766, 17.85], [8.081, 2.217, 23.856], [8.126, 7.464, 21.896], [0.677, 0.608, 15.724], [9.133, 1.888, 19.022], [6.712, 2.215, 22.381], [1.395, 0.508, 18.384], [8.916, 0.364, 15.875], [1.618, 9.093, 20.226], [2.874, 0.465, 21.892], [5.597, 0.465, 22.088], [9.377, 0.463, 23.479], [0.346, 0.465, 22.084], [1.46, 5.716, 22.375], [3.094, 7.489, 19.745], [5.271, 2.214, 23.905], [6.713, 9.214, 22.378], [0.386, 8.936, 18.357], [5.599, 7.464, 22.087], [9.375, 3.964, 23.482], [8.08, 9.217, 23.853], [8.147, 7.727, 19.63], [2.872, 3.965, 21.894], [0.022, 5.715, 23.903], [8.494, 1.165, 13.853], [5.952, 0.893, 13.937], [6.75, 7.628, 18.08], [7.358, 6.546, 15.669], [8.927, 4.975, 14.967], [7.295, 5.71, 19.979], [6.098, 6.786, 12.64], [0.122, 0.877, 13.828], [0.152, 4.261, 13.876], [2.941, 8.214, 14.719], [2.07, 1.136, 12.782], [2.244, 3.921, 12.198], [7.388, 3.779, 17.871], [8.414, 9.351, 11.231], [9.276, 9.616, 19.548], [4.67, 1.627, 16.551], [6.067, 5.546, 17.705], [10.14, 5.478, 16.682], [8.784, 3.651, 11.155]]}, "structure_after_r2SCAN": {"cell_angstrom": [10.5, 10.5, 29.0], "elements": "O O O O O O O O O Si O O Si Si O Si Si Si O O O O O O O Si O O O O O Si O O O O O O O O O O Si Si Si O Si O O O Si O O O Si Si O O Si Si Si O Si O Si Si O O Si O Si Si O Hf O O O O O O O Hf Hf O O O Hf Hf O Hf O O O Hf Hf O Hf O O O Hf O O O O O O Hf O O O O Hf O O Hf O Hf Hf O O O O Hf O Hf O O O O O Hf O Hf Hf O Hf Hf O Hf O Hf O O Ho O O O Ho O Ho O O Ba Ho O O Ho O Ba Ho O O", "tags": "1001000100101011101011011101100011011110001100100000001011101111101100002221211212211121211222111111121212112122211111221221121112222212212221221111111111111111111", "positions_angstrom": [[4.325, 0.723, 9.412], [7.977, 2.748, 6.722], [0.426, 9.484, 7.304], [1.652, 6.549, 13.082], [2.584, 2.646, 5.594], [4.185, 0.449, 6.056], [9.515, 9.741, 5.117], [2.008, 5.158, 9.893], [2.039, 4.202, 7.621], [7.746, 1.691, 7.917], [1.585, 7.812, 10.747], [6.371, 1.012, 7.461], [2.76, 1.1, 9.283], [0.568, 9.525, 5.678], [4.181, 1.661, 12.096], [5.275, 5.117, 9.572], [2.802, 3.929, 10.624], [9.56, 9.828, 8.092], [5.026, 3.406, 13.933], [1.297, 8.131, 5.18], [8.408, 6.104, 10.052], [6.482, 9.647, 10.329], [8.597, 4.931, 5.48], [8.118, 5.736, 12.697], [7.483, 2.238, 9.409], [5.414, 2.276, 12.817], [0.085, 3.268, 6.092], [10.49, 5.759, 11.408], [5.691, 6.184, 10.689], [8.351, 9.051, 7.336], [9.152, 0.88, 7.922], [5.559, 10.349, 6.713], [4.934, 4.674, 16.182], [9.96, 8.174, 12.344], [2.138, 6.81, 7.356], [3.965, 8.792, 10.258], [9.672, 9.383, 9.599], [4.781, 6.11, 13.928], [2.313, 2.442, 10.124], [9.245, 4.48, 8.064], [2.243, 1.184, 7.747], [7.773, 6.522, 7.431], [8.958, 5.301, 11.373], [1.661, 4.902, 13.409], [9.147, 3.828, 6.556], [1.614, 5.299, 5.298], [6.164, 9.9, 13.931], [8.038, 7.598, 5.095], [1.598, 0.23, 5.345], [6.657, 4.666, 8.691], [1.607, 3.85, 6.102], [4.051, 5.562, 8.614], [10.165, 6.702, 6.46], [6.602, 9.758, 5.574], [7.913, 2.432, 10.923], [1.216, 6.734, 6.021], [1.947, 10.493, 10.194], [2.749, 4.686, 14.621], [5.093, 9.74, 9.528], [2.69, 1.112, 6.177], [4.385, 4.743, 14.666], [8.169, 3.14, 14.919], [2.527, 9.11, 10.915], [6.68, 2.785, 11.941], [0.616, 7.175, 11.892], [8.066, 5.465, 8.612], [4.423, 3.956, 10.428], [8.595, 1.087, 11.522], [8.619, 6.443, 6.059], [5.19, 9.317, 7.945], [2.451, 5.576, 8.369], [8.099, 9.102, 5.725], [5.919, 4.394, 21.714], [4.45, 7.894, 23.101], [3.154, 2.647, 23.476], [4.216, 2.524, 18.862], [5.596, 9.644, 23.527], [1.046, 9.579, 16.143], [2.703, 1.064, 14.742], [8.449, 4.395, 21.524], [5.321, 8.858, 13.088], [7.036, 6.144, 22.005], [1.785, 2.647, 22.001], [1.953, 2.671, 19.963], [10.684, 2.679, 16.409], [10.342, 4.624, 18.978], [1.786, 9.646, 21.999], [8.603, 2.35, 16.69], [0.347, 2.644, 23.528], [3.185, 0.814, 19.396], [4.577, 6.102, 18.881], [3.155, 9.649, 23.474], [3.153, 6.15, 23.475], [4.449, 0.894, 23.104], [0.836, 2.884, 18.302], [7.22, 2.719, 19.961], [3.477, 4.424, 19.387], [5.899, 9.688, 15.532], [9.219, 8.737, 17.21], [2.19, 4.386, 17.855], [7.711, 8.686, 15.999], [3.2, 7.896, 21.517], [2.184, 6.11, 19.895], [5.594, 6.143, 23.527], [2.499, 9.55, 12.473], [8.404, 6.147, 23.48], [10.331, 7.503, 18.998], [8.016, 0.862, 19.396], [0.669, 4.396, 21.715], [7.777, 9.598, 13.748], [0.67, 7.896, 21.714], [0.348, 9.646, 23.527], [9.7, 7.895, 23.107], [2.203, 7.759, 17.774], [7.136, 9.618, 19.915], [8.429, 4.277, 19.391], [4.242, 9.706, 18.902], [0.874, 6.099, 17.979], [4.448, 4.393, 23.105], [8.45, 0.896, 21.522], [7.215, 1.197, 17.58], [8.406, 2.647, 23.482], [8.451, 7.894, 21.522], [0.881, 0.932, 15.506], [9.412, 2.316, 18.71], [7.037, 2.646, 22.007], [1.713, 0.961, 17.93], [9.135, 0.656, 15.722], [1.901, 9.535, 19.85], [3.199, 0.896, 21.518], [5.921, 0.896, 21.715], [9.702, 0.894, 23.105], [0.671, 0.896, 21.711], [1.785, 6.147, 22.001], [3.419, 7.891, 19.36], [5.596, 2.644, 23.531], [7.037, 9.645, 22.004], [0.596, 9.29, 18.096], [5.923, 7.894, 21.714], [9.699, 4.395, 23.108], [8.405, 9.648, 23.48], [8.364, 8.152, 19.143], [3.197, 4.396, 21.52], [0.347, 6.146, 23.529], [8.64, 1.348, 13.724], [6.115, 1.054, 13.746], [6.865, 8.001, 17.706], [7.478, 6.826, 15.399], [9.032, 5.207, 14.83], [7.577, 6.133, 19.584], [6.164, 6.866, 12.574], [0.26, 1.136, 13.618], [0.214, 4.407, 13.805], [3.009, 8.357, 14.688], [2.177, 1.2, 12.545], [2.304, 3.963, 12.189], [7.792, 4.267, 17.459], [8.47, 9.413, 11.222], [9.58, 10.084, 19.224], [4.872, 1.764, 16.316], [6.324, 5.912, 17.347], [10.4, 5.973, 16.341], [8.911, 3.696, 11.115]]}, "notes_on_the_results": {"known_limit": "Where our DFT code holds a lanthanide's 4f shell in the core, it uses pslibrary's PAW files with an added f projector. That projector was set by agreement with VASP, so a repeat in VASP isn't wholly independent. "}, "run_times": ["melt and quench of 2 cells with the learned potential PET-MAD, 64 runs (163 atoms): 2,783 to 5,676 s each on 4 vCPUs (AMD EPYC, Intel Xeon).", "r²SCAN relaxation in our DFT code, 128 runs (163 atoms): 131 to 1,271 s each on 16 vCPUs (AMD EPYC, Intel Xeon).", "HSE06 single point in our DFT code, 4 runs (163 atoms): 660 to 1,453 s each on 16 vCPUs (Intel Xeon)."]}